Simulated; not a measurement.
{"film": "amorphous ZrSiO₄", "guest": "Ir", "charge": "0", "method": "Plane-wave PAW DFT in our DFT code, at Γ, in fixed periodic cells with one added atom of the guest. Many starts were proposed by a learned potential, and r²SCAN found every structure here, with a cutoff of 330 eV, coarse grids and a held total spin. Energies are single points at those structures, with a free spin and the program's search for lower electronic states, in r²SCAN, r²SCAN+rVV10 and PBEsol at 570 eV, and in HSE06 and DD-PBE0 at 510 eV. (The cutoffs are smooth, and the program's warnings quote their upper ends, 10% higher.) Another method may prefer another site, spin or path than r²SCAN's. DD-PBE0 is PBE0 with 1/ε∞ of exact exchange, here 0.3. A full shell with a wide gap was tested for a magnetic state only in r²SCAN. There is no spin–orbit coupling, and no thermal or zero-point term. A cell's highest filled and lowest empty Kohn–Sham levels are given where they lie at the guest, shifted for its images, which can put them outside the gap.", "cells": "The film is modelled by 6 periodic cells, with no surface, which were chosen from 8 for a low energy, a wide gap and few dangling bonds. First the learned potential PET-MAD-S 1.6 quenched them from the melt at a median rate of about 70 K/ps, with springs to keep hot anions from pairing. r²SCAN, in an earlier build of our DFT code, then aged each by keeping whichever of over 100 local disturbances lowered it, and r²SCAN+rVV10 relaxed it to zero stress. This record uses 2 of them.", "check_against_measurements": "This film and charge haven't been checked. In the method's main check, which it missed, singly charged ions' barriers in SiO₂ and As₂Se₃ were about a quarter too low. Six looser comparisons were from 56% too low to 31% too high, and four disputed or doubtful measurements were missed by factors of 2 to 9.", "known_errors": "Cells' barriers scatter by a median 21% of their mean. A missed chain leaves a barrier too high, and a missed site too low. Searched twice as hard from another seed, 11 barriers under 2.8 eV moved by a mean of 7% (37% at worst). Higher ones are usually too high: 11 moved by a mean of 12% (39% at worst), mostly downwards. The RPA, at r²SCAN's structures, differed from 113 full shells' barriers by a mean of 4%, and VASP's r²SCAN from 14 barriers by 1%. In cells four times as large, 9 barriers at charge +1 moved by a mean of 1.4%, and 3 other saddles weren't found again. Real films have rarer and deeper traps, and other defects, than a few small cells do.", "film_alone": {"atoms_in_a_cell": {"O": 72, "Si": 18, "Zr": 18}, "density_g_per_cm3": 3.84, "r²SCAN_permittivity_at_Γ_as_a_median_of_three_cells": {"static": 10.43, "optical": 3.29}, "gap_at_Γ_eV": {"r²SCAN": 4.34, "r²SCAN+rVV10": 4.32, "PBEsol": 3.81, "HSE06": 5.51, "DD-PBE0": 6.78}}, "definitions": "A cell's barrier is the highest top on the lowest chain of hops found that takes the guest from its lowest site to a site at least 10 Å away, and counts from the lowest site. The search, in r²SCAN, pulled the guest from the low sites in many directions, ran elastic bands between some of them, converged the saddles that mattered, and relaxed to both sides of each. The other methods were run only at the first site and r²SCAN's one or two highest tops, so they can miss their own highest. It's that atom's own barrier, with no field and no other defect. The charge is the whole cell's, and the barrier has no correction for its images. The film's strain energy is that of its atoms as they stand, with the guest taken away, over the untouched film. Its lasting change compares the last site with the first, each emptied and relaxed. Two of the film's atoms count as bonded up to 0.33 Å over their covalent radii's sum, unless both are Si, Ge, B or P and they share two or more N, O or C neighbours. A bond is listed as broken or made only if their distance also changes by over 0.5 Å, and a metal's contacts with metals, Si or Ge aren't listed.", "this_charge's_mean_energy_over_the_stablest_at_mid-gap_eV": {"r²SCAN": 0.77, "HSE06": 1.08}, "mean_barrier_eV": {"r²SCAN": 2.3, "r²SCAN+rVV10": 2.3, "PBEsol": 2.47, "HSE06": 2.25, "DD-PBE0": 2.23}, "methods_spread_percent_of_r²SCAN's": 10, "methods_agree_on_the_cells'_order": true, "rates": {"about": "log₁₀ of the rate a second of such a move, from each method's mean barrier, with an assumed prefactor of 10¹³ a second, no field, and the film and the charge unchanged. An error of 0.2 eV is 1.5 powers of ten at 400 °C.", "100 °C": {"r²SCAN": -18.1, "r²SCAN+rVV10": -18.1, "PBEsol": -20.4, "HSE06": -17.4, "DD-PBE0": -17.1, "r²SCAN's_slowest_and_fastest_cells": [-22.8, -13.2]}, "400 °C": {"r²SCAN": -4.2, "r²SCAN+rVV10": -4.2, "PBEsol": -5.5, "HSE06": -3.8, "DD-PBE0": -3.7, "r²SCAN's_slowest_and_fastest_cells": [-6.8, -1.5]}}, "by_cell": {"cell 1": {"search": "4 paths that a learned potential proposed, 166 pulls and 15 bands met 148 sites and 20 converged saddles, in 7,962 force calls, of which the last 4,027 gained little or nothing.", "barrier_eV": {"r²SCAN": 2.65, "r²SCAN+rVV10": 2.66, "PBEsol": 2.9, "HSE06": 2.62, "DD-PBE0": 2.6, "r²SCAN in VASP 6.6.1": 2.65}, "r²SCAN": {"lowest_site": {"film's_bonds_changed": {"broken": {"Zr–O": 1}, "made": {"Zr–O": 2}}, "neighbours_Å": "O 1.94, O 2.09, O 2.23, Zr 2.52", "guest's_Bader_charge_e": 0.16, "cell's_moment_μB": 1.0, "guest's_Hirshfeld_moment_μB": 0.78, "highest_filled_level": {"over_the_film's_valence_edge_eV": 1.71, "share_on_the_guest": 0.61}, "lowest_empty_level": {"over_the_film's_valence_edge_eV": 3.63, "share_on_the_guest": 0.65}, "film's_strain_energy_eV": 2.38, "atoms_within_3.6_Å_of_the_guest_xyz": "O 0.13 1.53 -1.18; O -0.14 -1.64 1.30; O 1.96 -0.23 1.05; Zr -1.88 -0.23 1.66; Zr -0.92 -2.70 -0.34; Zr 0.33 2.85 0.35; O -0.53 -1.93 -2.11; Zr 1.98 -2.24 1.32; O -2.75 -1.85 0.50; Si 3.18 0.77 1.23; O -3.42 0.65 0.44; O -2.67 1.06 -2.04; O 2.55 2.28 1.02; O -1.84 3.07 -0.24"}, "highest_top": {"distance_from_the_lowest_site_Å": 5.7, "film's_bonds_changed_since_then": {"broken": {"Zr–O": 2}, "made": {"Zr–O": 1}}, "neighbours_Å": "O 2.03, O 2.18, Zr 2.48", "guest's_Bader_charge_e": 0.23, "cell's_moment_μB": 1.0, "guest's_Hirshfeld_moment_μB": 0.91, "highest_filled_level": {"over_the_film's_valence_edge_eV": 2.54, "share_on_the_guest": 0.81}, "lowest_empty_level": {"over_the_film's_valence_edge_eV": 4.31, "share_on_the_guest": 0.69}, "film's_strain_energy_eV": 0.99, "atoms_within_3.6_Å_of_the_guest_xyz": "O 0.73 -1.29 1.39; O -0.04 1.87 1.12; Zr 1.75 0.62 1.64; O -2.62 -0.29 -1.50; O -1.22 -2.53 -1.15; O 0.81 2.64 -1.27; Si -0.08 3.09 -0.04; O -2.86 -0.04 1.45; O -0.78 0.02 -3.28; Zr -2.06 1.97 1.87; Si 1.15 -2.85 1.55; O 2.77 0.40 -2.08; O 3.29 1.05 0.49"}, "hops": [{"top_eV": 1.37, "neighbours_at_the_top_Å": "O 1.91, O 2.08, O 2.48, Zr 2.62", "next_site_eV": 0.32, "neighbours_there_Å": "O 1.94, O 1.94, Zr 2.55", "guest_moves_Å": 1.4, "film's_largest_move_Å": 1.4, "lesser_sites_passed": 1}, {"top_eV": 0.98, "neighbours_at_the_top_Å": "O 1.93, O 2.21, O 2.38, Zr 2.81", "next_site_eV": 0.7, "neighbours_there_Å": "O 1.92, O 2.14, Zr 2.69", "guest_moves_Å": 1.3, "film's_largest_move_Å": 1.3, "lesser_sites_passed": 1}, {"top_eV": 1.72, "neighbours_at_the_top_Å": "O 2.02, O 2.47, Zr 2.56, O 2.66", "next_site_eV": 0.59, "neighbours_there_Å": "O 1.95, O 2.01, Zr 2.69, Zr 2.77", "guest_moves_Å": 3.0, "film's_largest_move_Å": 1.0, "lesser_sites_passed": 3}, {"top_eV": 2.65, "neighbours_at_the_top_Å": "O 2.03, O 2.18, Zr 2.48", "next_site_eV": 1.0, "neighbours_there_Å": "O 2.01, O 2.05, Si 2.37, Zr 2.67", "guest_moves_Å": 3.5, "film's_largest_move_Å": 1.0, "lesser_sites_passed": 1}, {"top_eV": 1.91, "neighbours_at_the_top_Å": "O 2.12, O 2.13, Zr 2.44, O 2.47, O 2.52", "next_site_eV": 1.45, "neighbours_there_Å": "O 1.92, O 2.04, Zr 2.61, Zr 2.70", "guest_moves_Å": 1.6, "film's_largest_move_Å": 1.3, "lesser_sites_passed": 3}, {"top_eV": 2.29, "neighbours_at_the_top_Å": "O 1.94, O 2.11, O 2.20, Zr 2.39", "next_site_eV": 1.54, "neighbours_there_Å": "O 1.98, O 2.12, O 2.17, Zr 2.50", "guest_moves_Å": 2.7, "film's_largest_move_Å": 2.1, "lesser_sites_passed": 1}], "film's_bonds_changed_at_the_end": {"broken": {"Zr–O": 7}, "made": {"Zr–O": 6, "Si–O": 1}}, "lasting_change_in_the_film_eV": 2.4}}, "cell 2": {"search": "343 pulls and 19 bands met 126 sites and 37 converged saddles, in 10,173 force calls, of which the last 4,074 gained little or nothing.", "barrier_eV": {"r²SCAN": 1.94, "r²SCAN+rVV10": 1.94, "PBEsol": 2.03, "HSE06": 1.88, "DD-PBE0": 1.86}, "r²SCAN": {"lowest_site": {"film's_bonds_changed": "none", "neighbours_Å": "O 2.04, O 2.06, O 2.21, Zr 2.47", "guest's_Bader_charge_e": 0.22, "cell's_moment_μB": 1.0, "guest's_Hirshfeld_moment_μB": 0.71, "highest_filled_level": {"over_the_film's_valence_edge_eV": 1.84, "share_on_the_guest": 0.57}, "lowest_empty_level": {"over_the_film's_valence_edge_eV": 3.53, "share_on_the_guest": 0.55}, "film's_strain_energy_eV": 1.34, "atoms_within_3.6_Å_of_the_guest_xyz": "O 0.09 -1.48 -1.39; O -0.20 1.66 1.21; O -1.91 -1.00 0.46; Zr 1.01 0.42 -2.22; O 1.89 1.84 -0.71; Si -2.69 -0.64 -1.00; O -2.45 0.76 -1.78; Zr 1.85 -2.44 -0.75; Zr 0.48 0.85 3.00; O -1.27 0.04 2.89; Si -1.46 2.69 0.87; O 2.37 0.96 1.93; Si -2.27 -0.92 2.09; Si 2.64 1.99 0.73; O 3.10 -1.34 0.36; O 0.83 -3.28 0.71; O 2.48 -0.88 -2.33; O -2.88 1.96 0.69; O -1.00 3.38 -0.54; O 1.31 -0.91 3.19"}, "highest_top": {"distance_from_the_lowest_site_Å": 9.4, "film's_bonds_changed_since_then": {"broken": {"Zr–O": 1}, "made": {"Zr–O": 1, "Si–O": 1}}, "neighbours_Å": "O 2.10, O 2.26, O 2.41, Zr 2.57", "guest's_Bader_charge_e": 0.15, "cell's_moment_μB": 1.0, "guest's_Hirshfeld_moment_μB": 0.89, "highest_filled_level": {"over_the_film's_valence_edge_eV": 2.23, "share_on_the_guest": 0.74}, "lowest_empty_level": {"over_the_film's_valence_edge_eV": 3.82, "share_on_the_guest": 0.63}, "film's_strain_energy_eV": 1.03, "atoms_within_3.6_Å_of_the_guest_xyz": "O 0.63 -1.44 -1.40; O -0.40 2.22 0.10; O -1.55 -1.82 -0.30; Zr 1.03 -2.24 0.73; O -0.99 0.28 2.51; Si -0.87 -2.07 -1.78; Si -1.35 2.41 -1.31; O -0.26 2.11 -2.45; Si 1.00 3.05 0.51; O 0.69 -1.76 2.69; O 2.42 2.20 0.35; O -2.60 1.39 -1.48; O 2.32 1.01 -2.15; O 2.90 -1.60 0.75; Si 0.26 -0.36 3.38; O -3.38 -0.18 0.60; Si -3.08 -1.77 0.30"}, "hops": [{"top_eV": 1.6, "neighbours_at_the_top_Å": "O 2.11, O 2.32, O 2.39, O 2.57", "next_site_eV": 0.37, "neighbours_there_Å": "O 2.01, O 2.01, Zr 2.69", "guest_moves_Å": 2.7, "film's_largest_move_Å": 0.5, "lesser_sites_passed": 1}, {"top_eV": 1.22, "neighbours_at_the_top_Å": "O 2.02, O 2.17, O 2.23, O 2.54, Zr 2.57", "next_site_eV": 0.26, "neighbours_there_Å": "O 2.02, O 2.03, O 2.53", "guest_moves_Å": 2.8, "film's_largest_move_Å": 0.5, "lesser_sites_passed": 3}, {"top_eV": 0.78, "neighbours_at_the_top_Å": "O 2.01, O 2.09, O 2.31, Zr 2.70", "next_site_eV": 0.02, "neighbours_there_Å": "O 2.05, O 2.08, O 2.40, Zr 2.70", "guest_moves_Å": 0.9, "film's_largest_move_Å": 0.5, "lesser_sites_passed": 4}, {"top_eV": 1.29, "neighbours_at_the_top_Å": "O 1.90, Si 2.27, O 2.36, O 2.40, O 2.60, Zr 2.70", "next_site_eV": 0.87, "neighbours_there_Å": "O 1.87, O 2.09, Si 2.27, O 2.56, Zr 2.74", "guest_moves_Å": 2.9, "film's_largest_move_Å": 0.7, "lesser_sites_passed": 1}, {"top_eV": 1.86, "neighbours_at_the_top_Å": "O 1.98, O 2.13, Si 2.35, O 2.64, Zr 3.03", "next_site_eV": 1.34, "neighbours_there_Å": "O 2.04, O 2.06, O 2.53, Zr 2.67, Zr 2.76", "guest_moves_Å": 1.4, "film's_largest_move_Å": 1.1}, {"top_eV": 1.94, "neighbours_at_the_top_Å": "O 2.10, O 2.26, O 2.41, Zr 2.57", "next_site_eV": 1.12, "neighbours_there_Å": "O 2.05, O 2.14, O 2.41, O 2.65, Zr 2.69, Zr 2.74", "guest_moves_Å": 2.6, "film's_largest_move_Å": 0.6, "lesser_sites_passed": 2}], "film's_bonds_changed_at_the_end": {"broken": {"Zr–O": 2}, "made": {"Zr–O": 1, "Si–O": 1}}, "lasting_change_in_the_film_eV": 0.15}}}, "doubts": ["Some of these results are doubtful; see the notes after them."], "notes_on_the_results": {"doubts": ["In cell 1 the guest leaves the film damaged, so a lower way probably exists, which may be a collective one."]}, "run_times": ["further relaxations at one charge, in r²SCAN at the searches' cutoff, in our DFT code, 2 runs (109 atoms): 148 to 157 s each on one H100.", "a stretch of the search for hops, in r²SCAN at the searches' cutoff, in our DFT code, 3 runs (109 atoms): 852 to 2,644 s each on one H100.", "searches for saddles and their ends with a learned potential, and not DFT, 2 runs (109 atoms): 440 to 479 s each on one shared H100.", "saddles from proposed paths, in r²SCAN at the searches' cutoff, in our DFT code (109 atoms): 230 s on one H100.", "bands that could complete a lower chain, in r²SCAN at the searches' cutoff, in our DFT code, 2 runs (109 atoms): 82 to 117 s each on one H100.", "single points in r²SCAN, with the search for lower states, in our DFT code, 8 runs (108 to 109 atoms): 120 to 716 s each on 8 vCPUs (AMD EPYC 9755, Intel Xeon).", "single points in r²SCAN, then r²SCAN+rVV10, then PBEsol, with the search for lower states, in our DFT code, 5 runs (109 atoms): 176 to 243 s each on 8 vCPUs (AMD EPYC 9755, Intel Xeon).", "single points in HSE06, then DD-PBE0, with the search for lower states, in our DFT code, 5 runs (109 atoms): 31 to 39 s each on one H100.", "relaxations of the film with the guest taken out, in r²SCAN at the searches' cutoff, in our DFT code, 2 runs (108 atoms): 193 to 239 s each on 4 vCPUs (AMD EPYC 9755, Intel Xeon)."]}